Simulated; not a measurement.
{"formula": "BaFeCl4", "space_group": "I4_122", "property": "magnetic ground state among collinear orders", "method": {"name": "r²SCAN+U+rVV10 (U = 2.5 eV on Fe)", "program": "dft", "known_error": "On oxides and halides with a U in our tests, it told rightly whether a magnet has a net moment or is an antiferromagnet in 158 of 184, missed measured ordered moments by 0.3 μB on average, and gave an order to 10 of 11 that really have none. Its competing phases and elements may have used any of our builds. Put on one zero, their energies agreed within 0.13 meV per atom in nine of ten, but about one magnetic run in fifty ended in another state."}, "notes": ["The moments are spins alone, and a site's is that within a sphere whose radius is about 0.4 of its atom's shortest bond.", "In our tests on five chlorides and bromides, the gap in r²SCAN with a U was up to 1.5 eV too narrow.", "With a U, an order of the d orbitals can distort a crystal far more than it really does."], "caution": "Some of these results are doubtful; see the notes after them.", "values": {"magnetic_order": "antiferromagnetic", "kind_of_order_is_decided_in_this_method": true, "net_moment_μB_per_formula_unit": 0.0, "site_moments_μB": {"Fe": [3.5, -3.5], "Cl": [0.04, -0.04]}, "list_of_orders": [{"order": "the ground state's order (spins opposed in all of the Fe–Fe pairs at 5.24 Å)", "energy_meV_per_magnetic_atom": -1.2}, {"order": "spins opposed in 1/4 of the Fe–Fe pairs at 5.24 Å", "energy_meV_per_magnetic_atom": -0.9}, {"order": "spins opposed in half of the Fe–Fe pairs at 5.24 Å", "energy_meV_per_magnetic_atom": -0.6}, {"order": "spins opposed in 3/4 of the Fe–Fe pairs at 5.24 Å", "energy_meV_per_magnetic_atom": -0.4}, {"order": "parallel spins", "energy_meV_per_magnetic_atom": 0}]}, "structure": {"cell": {"a": 9.629, "c": 8.294}, "sites": [["Ba", "4a", 0, 0, 0], ["Fe", "4b", 0, 0, 0.5], ["Cl", "16g", 0.0068, 0.1839, 0.3211]], "relaxed_in": "r²SCAN+U+rVV10 (U = 2.5 eV on Fe)", "starting_structure": "a calculated one from the Alexandria database"}, "ground_state": {"method": "r²SCAN+U+rVV10", "program": "dft", "energy_above_hull_meV_per_atom": 82}, "notes_on_the_results": {"notes": ["By their coarse meshes of k-points, the list's energies can be several meV off.", "The crystal's relaxation began in space group I4_1/amd with 12 atoms in the primitive cell, and didn't keep that symmetry.", "Spins are opposed in all of the Fe–Fe pairs at 5.24 Å. The spins form alternating (110) layers, 3.4 Å apart.", "This is the lowest state found from six collinear starts. The list's distances and energies, per Fe, are from rougher runs with fewer k-points, on the structure relaxed from parallel spins. With the full k-points, and relaxed only where that promised a gain, this state lies 1.2 meV per Fe below parallel spins. Relaxing this order promised next to no gain, so its structure is the one to which the parallel start relaxed. The list leaves out the state without moments, which lies at +4052.", "The electrons with a U may settle in several states, and this is the lowest that a search found in this cell. The orbitals with a U have less symmetry than the starting structure, and the atoms were free to follow. A run that starts from free atoms' orbitals, with high parallel spins, ends instead in another insulating state. That lies 7 meV per atom above the lowest state that a search of the orbitals finds, with both on a starting guess that a learned potential had relaxed and DFT hadn't."]}}